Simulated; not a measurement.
{"film": "CoAl", "face": "CoAl(110)", "precursor": "Co(EtCp)2", "co_reactants": ["Al(CH3CH(CH2)CH3)3"], "abbreviations": {"CH3CH(CH2)CH3": "isobutyl, C4H9", "EtCpH": "1-ethylcyclopentadiene, C7H10", "EtCp": "ethylcyclopentadienyl, C7H9"}, "about": "A calculated cycle of thermal atomic layer deposition (ALD), in growth on one face of the film itself, so it says nothing of nucleation on another material. Its values are calculated, and use a measurement only where they say so. The precursor and the process may never have been tried, and volatility wasn't calculated. * marks an adsorbed species, (g) a gas and (s) a solid. Formulas show which atoms are joined, and no multiple bonds.", "caveat": "In rev-vdW-DF2's tests of this slab with Cl, CO and an adatom, a finer k-mesh than the energies' moved an energy of adsorption by up to 0.02 eV (0.8%), a wider cell (where the site was the same) by 0.006 eV (0.3%), and more held layers by 0.04 eV (1.9%), where the percentages are of those energies' mean size. The clean slab has no moment in rev-vdW-DF2, but r²SCAN+rVV10 has a magnetic state that is 41 meV an atom lower, which isn't used.", "series": ["Thermal ALD on CoAl(110) with Al(CH3CH(CH2)CH3)3, in which the metal's precursor changes", "Thermal ALD on CoAl(110) from Co(EtCp)2, in which the co-reactant changes", "Thermal ALD from Co(EtCp)2 and Al(CH3CH(CH2)CH3)3, in which the film or its face changes"], "conditions": "Co(EtCp)2 at 10 Pa for 2 s, then Al(CH3CH(CH2)CH3)3 at 100 Pa for 10 s, each followed by 5 s in vacuum.", "method": {"slab": "The slab was cut from the crystal at rev-vdW-DF2's lattice (a = 2.839 Å), and is 6.2 Å thick, with its lowest 50% of atoms held and Al and Co outermost. It's the face that NiAl and RhAl have lowest in rev-vdW-DF2, and its surface energy is 5% above that of CoAl's own lowest, (210), at the middle of the film's range of chemical potentials.", "dft": "Plane-wave PAW DFT in our DFT code. Each adsorbed fragment and each step was calculated alone on a slab about 11 to 14 Å wide. Learned potentials proposed poses and paths, and rev-vdW-DF2 gave the structures and the adsorbates' harmonic vibrations. r²SCAN+rVV10, optB88-vdW and RPBE are single points on those. optB88-vdW is close kin to rev-vdW-DF2, so their agreement shows little. RPBE has no dispersion, and can leave a molecule unbound on those structures, which acts as a false barrier to its landing, so its kinetics means little for bulky precursors. r²SCAN+rVV10 would make this slab a magnet, so for states with a moment it ran without spin, and rev-vdW-DF2's change with spin was added. ", "network": "The steps were listed by rule: the loss of each ligand, the scissions of small fragments, chosen transfers of H and of ligands, and the ways to volatile products. A step outside that list may be faster. A metal complex or silane that any of our cycles doses is taken only in the pose in which it lands, even where a step makes it on the face. Some have a form that is lower by 0.2 to about 2 eV, so such a step can be far too slow. A larger ligand breaks down only by the one or two routes that a rough search with the learned potential PET-MAD found easiest, and takes H in one order. That choice matters: for one Ru precursor, adding other cycles' carbon fragments cut the growth 7 to 600 times, and the precursor's own deposition thousands of times. The co-reactant by itself runs on all this cycle's steps, which depend on the precursor's ligands, so its own deposit, and whether growth counts as self-limited, can differ greatly between cycles on one face.", "rates": "Harmonic transition-state theory, on the adsorbates' own modes less a saddle's lowest, with those under 50 cm⁻¹ raised to that, and ideal gases with their full entropy. There's no tunnelling, and equivalent paths count once. Diffusion and a molecule's landing in its adsorbed state are assumed to have no barrier. An atom joins or leaves a solid, with no barrier, as a bare adatom. On a flat face a lone one usually lies well above the solid, so the last ligand may leave more easily at a real step or island. A metal atom can also do so with one of the face's O, as at a kink, and in a further run with one halogen. Either can give etching, which may or may not be real. Where DFT's layers of a compound film's own elements, or of Al or Zn, gather into islands, atoms also pass straight between those and the solids, which can speed etching as well as growth, though a step's values are a lone adatom's. Other atoms first have to leave theirs.", "simulation": "Our own mean-field rate equations, with 15 sites a nm² and nothing fitted to measurements, ran from the clean face for up to 100 cycles. Residues can go on building up for thousands, so even a growth that isn't marked as still changing may later fall, or stop. By-products never return, one with a metal, Si or B but no C or H leaves no faster than its vapour pressure in that functional allows (where it isn't also a reactant, and the calculated solids and 100 Pa of O2 can make it up; RPBE's is often many powers of ten above the others', and can give false etching), and the face keeps its structure. In a cycle, residues stay on top and block the face, and a solid that their chemical potentials favour is only noted. The precursor was also run by itself, on the steps that all its cycles on this face share, and once more with its metal's carbides, nitrides, oxides and phosphides free to grow and one atomic layer of the film within reach. Any carbon of its own can also become graphite, with no barrier, in a third such run, and in no other. In those three its own O, and its N except on a nitride, are crowded as its other fragments are. No other solid has a surface of its own, so the model can miss the growth of an oxide that ends a real window. The cycles ended sooner only where they repeated exactly, or were very slow to integrate. Any others are marked as still changing if their deposit varied by over 5% plus 0.005 atoms a nm² in the last 30, unless they swing. A swing's mean can depend on the time steps. The metal and each calculated compound of the film's two elements can grow, with no barrier to nucleation or to mixing, though a bare metal atom reaches a compound only through its pure solid, and one atomic layer of the earlier film can react in each cycle, or in the whole of a reactant's run by itself. Many windows rest on that depth. Bare foreign adatoms that are under 1e-20 a site name no solid, unless the face also holds islands of them, or bare carbon chains.", "crowding": "A fragment's binding weakens as in DFT's layers of it, or of one with the same two or more atoms other than H, and steeply beyond the densest, which a small cell can make too sharp for a large ligand. Any other, and NH3, is raised by the layer's spreading pressure times its van der Waals footprint, and if it's volatile by at most its binding. Any attraction in DFT's layers is left out, unless single atoms gather into islands. A gas with a calculated vapour pressure counts as volatile above 1e-4 Pa, a sharp switch that can itself start or stop the growth. Only this cycle's own layers lend their curves, so another cycle on this face may crowd the same fragment differently. A molecule that may lie on top of the layer takes almost no room, so one that evaporates slowly can pile up past a layer. A metal complex's saddle is raised as its reactants are, and any other by the mean of its two sides. There are no hydrogen bonds between unlike species, so NH3 and H2O are hindered too much. In 5678 of our rev-vdW-DF2 calculations of a fragment or a saddle in a layer of another, made after this rule was chosen, the mean rise was 0.52 eV, and 0.80 eV by this rule, whose mean error was 0.50 eV (77% of the rises' mean size). 40% of those layers were of O, CO, Cl or F, and 75% on pure metals. A full layer can jam, since a step's products need their whole size in it, which can give a false lack of growth. Growth can be very sensitive to those sizes: making one residue 7% smaller cut one cycle's a hundredfold, and giving fragments that differ only in H their own sizes, in place of one, moved some onsets by over 200 K, in several functionals alike. The model also assumes that H crowds only H, that bare metal atoms crowd only each other, that a co-reactant's own O, N, halogen, Si, B, Al or Zn species crowd only each other (but for O beside a halide or oxide precursor), and that all the rest crowd each other. In DFT's layers those groups do crowd each other. The assumption stands in for a real layer's defects and for reactions on top of it, so the groups' amounts can add up to more than a real face holds. One further run has a single group. Where a layer was calculated in two cells, and its lone fragment binds more strongly in the wider one than in the narrower, that gain is left out, as is any smaller repulsion."}, "checks_against_measurements": ["This model missed our pass mark against published processes (70% of each outcome right, and temperatures within 50 K, better than guessing their median and 75% in order). So did an earlier version, whose cases guided its changes. It ran at its own doses, on flat faces, and is fitted to no case, but wasn't built blind to any. Growth counted, self-limited or not, at any temperature that the paper tried, unless one foreign solid stayed favoured. The figures are rev-vdW-DF2's. Its new cases are too few for a pass. Of 6 processes that grew the metal, it grew it in 3, but all of those are just old cases with one more dose. In 6 that grew an oxide or a nitride, it grew no metal, but nothing else either. For 7 precursors, its temperatures of decomposition were a mean 219 K from the published ones (42% of the absolute temperature; +162 K with its sign), or 120 K (23%; +40 K) if their carbon can become graphite, against 85 K for guessing their median. Many of the published ones are only upper bounds, and one is disputed. On the old cases, which are no test of the changes, it grew the metal in 19 of the 24 that did (RPBE in 4, and rev-vdW-DF2 in 2 if every adsorbate crowds every other), and wrongly in 3 of the 11 that didn't. It was off by 78 K (16%; +58 K) in 18 lowest reported temperatures of growth, against 47 K for guessing, and by 267 K (50%; +255 K) in 8 of decomposition, or 126 K (24%; +37 K) with graphite, against 86 K. Temperatures outside 50 to 650 °C count as those ends, and without graphite 9 of the 15 precursors didn't decompose below 650 °C. Most of the processes that grew the metal burn the ligands of Ru, Rh or Ir, and none confirms the model's growth from a chloride, or of a silicide or an aluminide.", "Against the tabulated enthalpies of 26 whole reactions of 12 precursors (halides, carbonyls and RuO₄), for each molecule of precursor, the mean absolute error was 1.57 eV (47% of the mean size) in rev-vdW-DF2, 1.59 (47%) in r²SCAN+rVV10, 1.94 (57%) in optB88-vdW and 1.76 (52%) in RPBE. Every one was too far uphill in every method, so the methods' spread doesn't show this error. VASP repeated three of them in all but RPBE, and was a further 0.05 to 0.36 eV uphill (2% to 13% of the error). In rev-vdW-DF2, 93 differences between them of over 0.3 eV (5.1 on average) were 15% off, and 95% had the right sign. So rev-vdW-DF2 missed our pass mark (0.5 eV and 15%). For 3 that burn two precursors' ligands, the mean absolute error was 5.53 eV (8.9% of the mean size) in rev-vdW-DF2, 4.46 (7.1%) in r²SCAN+rVV10, 5.67 (9.1%) in optB88-vdW and 4.88 (7.8%) in RPBE. So rev-vdW-DF2 missed our pass mark (the same).", "Against 15 barriers of small molecules on Ru, Rh, Ir and NiAl, derived from measurements (three are those of functionals that match molecular beams, one of them RPBE), the mean absolute error was 0.41 eV (46% of the mean size) in rev-vdW-DF2, 0.50 (55%) in r²SCAN+rVV10, 0.35 (39%) in optB88-vdW and 0.16 (18%) in RPBE. On average rev-vdW-DF2 put the 7 from the gas 0.56 eV (77%) too low, the 5 splittings on the surface 0.29 eV (31%) too low and the 3 recombinations 0.28 eV (22%) too high. In rev-vdW-DF2, 29 differences between them of over 0.2 eV (0.87 on average) were 58% off, and 86% had the right sign. So rev-vdW-DF2 missed our pass mark (0.2 eV and 25%, with differences under 50% off and 85% right in sign). RPBE met it. Trends between faces are barely tested. No measured case had a halogen, a precursor or a large ligand, or was on Mo or a silicide.", "Against 9 binding energies of H, O and small molecules on Ru, Rh and Ir, derived from measurements, the mean absolute error was 0.33 eV (29% of the mean size) in rev-vdW-DF2, 0.49 (43%) in r²SCAN+rVV10, 0.33 (29%) in optB88-vdW and 0.29 (25%) in RPBE. In rev-vdW-DF2, all of them were too strong. RPBE's error is mostly that of NH₃ and two alkanes, which it binds too weakly or not at all. In rev-vdW-DF2, 7 differences between them of over 0.2 eV (0.61 on average) were 25% off, and 100% had the right sign. So rev-vdW-DF2 missed our pass mark (0.2 eV and 25%, with differences under 50% off and 85% right in sign). Trends between faces are barely tested. No measured case had a halogen, a precursor or a large ligand, or was on Mo or a compound."], "this_network": {"fragments": 66, "steps": {"with a saddle": 79, "with no saddle on their lowest proposed path": 3, "with an estimated top": 1}, "layers": 10}, "how_steps_are_given": "Each functional's list is the reaction energy and the barrier (electronic, in eV), and log10 of the rate constant per second at 200, 300 and 400 °C. All are for the bare face, and count from reactants that lie apart, so crowding changes them. A rate is the constant times each reactant's coverage, and a landing's is for one site at its dose's pressure. The bonds and the prefactor are rev-vdW-DF2's, and the prefactor goes with the electronic barrier at 300 °C. The lists of fastest steps rank only scissions, chosen transfers and desorption, and not additions or most other reverse steps, which may be faster.", "cycle": {"simulation": "rev-vdW-DF2's at 400 °C", "outcome": "no growth of CoAl, with solid C favoured", "route": "A closed route for one unit of film, which doesn't run at any useful rate. It's pieced together from the commonest steps in any of that simulation's cycles, with a preference for taking up a co-reactant and for ordinary by-products.", "net": {"reaction": "Al(CH3CH(CH2)CH3)3(g) + Co(EtCp)2(g) → CoAl(s) + 2 cyclo[C(CHCH3)CHCHCHCH](g) + CH3CH(CH3)CH3(g) + 2 CH3C(CH2)CH3(g) + 3/2 H2(g)", "electronic energy, and free energy at 200, 300 and 400 °C with each gas at 1 bar, in eV": {"rev-vdW-DF2": [1.49, -2.19, -2.86, -3.52], "r²SCAN+rVV10": [2.09, -1.58, -2.25, -2.91], "optB88-vdW": [1.58, -2.1, -2.77, -3.43], "RPBE": [-3.22, -3.89, -4.55]}, "by_other_methods": {"about": "Enthalpy at 298 K, partly from measurement. The gases and the solid's free atoms are in each method, in Gaussians, with rev-vdW-DF2's vibrations. The atoms condense by their elements' measured enthalpies of sublimation (CRC Handbook, 2000), and a compound forms from its elements in rev-vdW-DF2. It has no spin–orbit coupling, whose lowering of a heavy atom would put deposition further downhill. No rate or simulation uses it. Against the tabulated enthalpies of 12 reductions of gaseous halides and oxides by H₂, the mean absolute error was 0.46 eV (20% of the mean size) in ωB97M-V, 0.55 (23%) in ωB97M(2) and 0.35 (15%) in CCSD(T). So ωB97M-V missed our pass mark (0.5 eV and 15%). On the 26 reactions by which the slabs' methods were checked, the mean absolute error was 0.72 eV (21% of the mean size) in ωB97M-V, 0.85 (25%) in ωB97M(2) and 0.32 (9.4%) in CCSD(T). On the 3 that burn ligands, the mean absolute error was 1.68 eV (2.7% of the mean size) in ωB97M-V, 1.68 (2.7%) in ωB97M(2) and 0.32 (2.1%) in CCSD(T) (on the 1 that gave a value). No scored case had Rh or Ir. The double hybrid ωB97M(2) can break down on Ni and Co complexes: it gives 4.0 eV for Ni(CO)4 → Ni + 4 CO, over twice CCSD(T)'s 1.9. No scored case had Co.", "enthalpy_at_25_°C_eV": {"ωB97M-V": 1.22, "ωB97M(2)": 2.9}}}, "doses": [{"dose": "Co(EtCp)2", "sum": "Co(EtCp)2(g) → Co(s) + 2 cyclo[C(CHCH3)CHCHCHCH](g) + H2(g)", "steps": [{"step": "Co(EtCp)2(g) → Co(EtCp)2*", "rev-vdW-DF2": [-1.73, 0.0, 3.7, 3.7, 3.6], "r²SCAN+rVV10": [-1.8, 0.0, 3.7, 3.7, 3.6], "optB88-vdW": [-1.65, 0.0, 3.7, 3.7, 3.6], "RPBE": [0.12, 0.12, -4.4, -4.1, -3.8]}, {"step": "Co(EtCp)2* → Co(cyclo[C(CHCH3)CHCHCHCH])(EtCp)* + H*", "rev-vdW-DF2": [-0.79, 0.62, 7.2, 8.3, 9.0], "r²SCAN+rVV10": [-0.93, 0.66, 6.8, 7.9, 8.7], "optB88-vdW": [-0.49, 0.67, 6.7, 7.9, 8.7], "RPBE": [0.36, 0.77, 5.7, 7.0, 7.9], "bonds_at_the_saddle": "C–H 1.44 Å", "log10_prefactor": 13.8}, {"step": "Co(cyclo[C(CHCH3)CHCHCHCH])(EtCp)* → Co(EtCp)* + cyclo[C(CHCH3)CHCHCHCH]*", "note": "Its lowest proposed path had no saddle. Any further barrier is the height of a pose on that path over the lowest one.", "rev-vdW-DF2": [-1.03, 0.18, 10.9, 11.3, 11.7], "r²SCAN+rVV10": [-1.05, 11.2, 11.6, 11.9], "optB88-vdW": [-1.26, 0.08, 12.0, 12.2, 12.4], "RPBE": [-1.84, 0.0, 13.0, 13.1, 13.1], "log10_prefactor": 12.9}, {"step": "Co(EtCp)* → Co(cyclo[C(CHCH3)CHCHCHCH])* + H*", "rev-vdW-DF2": [-0.25, 0.68, 7.2, 8.2, 8.9], "r²SCAN+rVV10": [0.74, 6.5, 7.6, 8.4], "optB88-vdW": [0.0, 0.72, 6.8, 7.8, 8.6], "RPBE": [0.31, 0.89, 5.0, 6.3, 7.3], "bonds_at_the_saddle": "C–H 1.75 Å", "log10_prefactor": 14.1}, {"step": "Co(cyclo[C(CHCH3)CHCHCHCH])* → Co* + cyclo[C(CHCH3)CHCHCHCH]*", "rev-vdW-DF2": [0.5, 0.93, 3.3, 5.0, 6.2], "r²SCAN+rVV10": [-0.1, 2.2, 3.8], "optB88-vdW": [0.44, 0.88, 3.9, 5.5, 6.6], "RPBE": [1.03, 2.3, 4.2, 5.5], "bonds_at_the_saddle": "Co–C 2.36 Å", "log10_prefactor": 13.2}, {"step": "cyclo[C(CHCH3)CHCHCHCH]* → cyclo[C(CHCH3)CHCHCHCH](g)", "times": "2", "rev-vdW-DF2": [2.4, 2.4, -6.6, -2.2, 0.8], "r²SCAN+rVV10": [2.82, 2.82, -11.0, -5.9, -2.3], "optB88-vdW": [2.23, 2.23, -4.7, -0.7, 2.1], "RPBE": [0.79, 0.79, 10.6, 11.9, 12.9], "log10_prefactor": 18.9}, {"step": "2 H* → H2*, with no saddle by assumption", "note": "Many starts of H2* fell apart as they relaxed on the learned potential PET-MAD, so the simulation lets it split and rejoin with no saddle, beside any path that has one. DFT didn't test that.", "reaction_energy_eV": {"rev-vdW-DF2": 1.43, "r²SCAN+rVV10": 1.67, "optB88-vdW": 1.3, "RPBE": 1.2}}, {"step": "H2* → H2(g)", "rev-vdW-DF2": [0.04, 0.04, 11.6, 11.5, 11.4], "r²SCAN+rVV10": [0.04, 0.04, 11.7, 11.6, 11.5], "optB88-vdW": [0.05, 0.05, 11.5, 11.4, 11.3], "RPBE": [0.0, 0.0, 12.1, 11.9, 11.8], "log10_prefactor": 11.9}, {"step": "Co* → Co(s)", "note": "r²SCAN+rVV10's energy is left out, since the adatom's borrowed change with spin wouldn't cancel against the solid's own. That functional's simulation still uses it.", "reaction_energy_eV": {"rev-vdW-DF2": -0.96, "optB88-vdW": -0.91, "RPBE": -0.7}}]}, {"dose": "Al(CH3CH(CH2)CH3)3", "sum": "Co(s) + Al(CH3CH(CH2)CH3)3(g) → CoAl(s) + CH3CH(CH3)CH3(g) + 2 CH3C(CH2)CH3(g) + 1/2 H2(g)", "steps": [{"step": "Al(CH3CH(CH2)CH3)3(g) → Al(CH3CH(CH2)CH3)3*", "rev-vdW-DF2": [-1.84, 0.0, 4.8, 4.7, 4.7], "r²SCAN+rVV10": [-2.13, 0.0, 4.8, 4.7, 4.7], "optB88-vdW": [-1.87, 0.0, 4.8, 4.7, 4.7], "RPBE": [0.48, 0.48, -6.2, -5.3, -4.7]}, {"step": "Al(CH3CH(CH2)CH3)3* → Al(CH3CH(CH2)CH3)2* + CH3CH(CH2)CH3*", "note": "Its lowest proposed path had no saddle. Any further barrier is the height of a pose on that path over the lowest one.", "rev-vdW-DF2": [-0.83, 0.0, 13.0, 13.1, 13.1], "r²SCAN+rVV10": [-0.94, 0.0, 13.0, 13.1, 13.1], "optB88-vdW": [-0.76, 0.0, 13.0, 13.1, 13.1], "RPBE": [-0.82, 0.0, 12.9, 12.9, 12.8], "log10_prefactor": 13.1}, {"step": "Al(CH3CH(CH2)CH3)2* → Al(CH3CH(CH2)CH3)* + CH3CH(CH2)CH3*", "rev-vdW-DF2": [-0.32, 0.22, 10.0, 10.6, 10.9], "r²SCAN+rVV10": [-0.43, 0.24, 9.8, 10.4, 10.8], "optB88-vdW": [-0.13, 0.32, 9.0, 9.7, 10.2], "RPBE": [-0.63, 0.02, 12.2, 12.4, 12.4], "bonds_at_the_saddle": "Al–C 2.47 Å", "log10_prefactor": 12.5}, {"step": "CH3CH(CH2)CH3* → CH3C(CH2)CH3* + H*", "times": "2", "rev-vdW-DF2": [-0.64, 0.17, 11.3, 11.4, 11.5], "r²SCAN+rVV10": [0.14, 11.6, 11.7, 11.7], "optB88-vdW": [-0.54, 0.26, 10.3, 10.6, 10.8], "RPBE": [-0.38, 0.39, 8.9, 9.4, 9.8], "bonds_at_the_saddle": "C–H 1.47 Å", "log10_prefactor": 12.9}, {"step": "Al(CH3CH(CH2)CH3)* + H* → Al* + CH3CH(CH3)CH3*", "rev-vdW-DF2": [1.88, -7.1, -3.6, -1.1], "r²SCAN+rVV10": [0.87, 1.97, -8.1, -4.4, -1.8], "optB88-vdW": [0.68, 1.92, -7.5, -4.0, -1.5], "RPBE": [0.95, 2.03, -8.7, -4.9, -2.3], "bonds_at_the_saddle": "Al–C 2.21 Å, C–H 1.43 Å", "log10_prefactor": 12.9}, {"step": "CH3CH(CH3)CH3* → CH3CH(CH3)CH3(g)", "rev-vdW-DF2": [0.47, 0.47, 10.8, 11.6, 12.1], "r²SCAN+rVV10": [0.54, 0.54, 10.1, 11.0, 11.6], "optB88-vdW": [0.54, 0.54, 10.1, 11.0, 11.5], "RPBE": [-0.26, 0.0, 13.0, 13.1, 13.1], "log10_prefactor": 15.7}, {"step": "CH3C(CH2)CH3* → CH3C(CH2)CH3(g)", "times": "2", "rev-vdW-DF2": [1.22, 1.22, 5.2, 7.4, 8.9], "r²SCAN+rVV10": [1.47, 1.47, 2.5, 5.2, 7.1], "optB88-vdW": [1.1, 1.1, 6.4, 8.4, 9.8], "RPBE": [0.08, 0.08, 13.0, 13.1, 13.1], "log10_prefactor": 18.1}, {"step": "Co(s) + Al* → CoAl(s)", "reaction_energy_eV": {"rev-vdW-DF2": -0.65, "r²SCAN+rVV10": -0.53, "optB88-vdW": -0.62, "RPBE": -0.77}}, {"step": "2 H* → H2*, with no saddle by assumption", "times": "1/2", "values": "as above"}, {"step": "H2* → H2(g)", "times": "1/2", "values": "as above"}]}]}, "competing_reactions": {"fastest_steps_of_each_reactant_and_ligand": {"Co(EtCp)2*": [{"step": "Co(EtCp)2* → Co(cyclo[C(CHCH3)CHCHCHCH])(EtCp)* + H*", "values": "as above"}, {"step": "Co(EtCp)2* → Co(EtCp)2(g)", "rev-vdW-DF2": [1.73, 1.73, 1.4, 4.5, 6.7], "r²SCAN+rVV10": [1.8, 1.8, 0.6, 3.9, 6.2], "optB88-vdW": [1.65, 1.65, 2.2, 5.2, 7.3], "RPBE": [-0.12, 0.0, 13.0, 13.1, 13.1], "log10_prefactor": 19.8}, {"step": "Co(EtCp)2* → Co(EtCp)* + (EtCp)*", "note": "Its top is the highest of several saddles.", "rev-vdW-DF2": [-1.36, 1.4, 3.4, 4.8], "r²SCAN+rVV10": [-1.32, 1.32, -0.3, 2.0, 3.7], "optB88-vdW": [-1.38, 1.13, 1.8, 3.7, 5.1], "RPBE": [-1.24, 1.05, 2.5, 4.4, 5.7], "bonds_at_the_saddle": "Co–C 2.04 Å", "log10_prefactor": 13.6}], "Al(CH3CH(CH2)CH3)3*": [{"step": "Al(CH3CH(CH2)CH3)3* → Al(CH3CH(CH2)CH3)2* + CH3CH(CH2)CH3*", "values": "as above"}, {"step": "Al(CH3CH(CH2)CH3)3* → Al(CH3CH(CH2)CH3)3(g)", "rev-vdW-DF2": [1.84, 1.84, -0.7, 2.8, 5.2], "r²SCAN+rVV10": [2.13, 2.13, -3.8, 0.2, 3.0], "optB88-vdW": [1.87, 1.87, -1.0, 2.5, 5.0], "RPBE": [-0.48, 0.0, 13.0, 13.1, 13.1], "log10_prefactor": 18.9}], "(EtCp)*": [{"step": "(EtCp)* → cyclo[C(CHCH3)CHCHCHCH]* + H*", "rev-vdW-DF2": [0.25, 11.1, 11.3, 11.5], "r²SCAN+rVV10": [-0.66, 12.2, 12.2, 12.2], "optB88-vdW": [-0.36, 0.34, 10.2, 10.6, 10.8], "RPBE": [-0.24, 0.49, 8.6, 9.2, 9.7], "bonds_at_the_saddle": "C–H 1.46 Å", "log10_prefactor": 13.5}], "CH3CH(CH2)CH3*": [{"step": "CH3CH(CH2)CH3* → CH3C(CH2)CH3* + H*", "values": "as above"}, {"step": "CH3CH(CH2)CH3* → CH3CH(CH)CH3* + H*", "rev-vdW-DF2": [-0.47, 0.25, 11.0, 11.3, 11.6], "r²SCAN+rVV10": [-0.59, 0.3, 10.5, 11.0, 11.3], "optB88-vdW": [-0.38, 0.29, 10.6, 11.0, 11.4], "RPBE": [-0.39, 0.28, 10.7, 11.1, 11.4], "bonds_at_the_saddle": "C–H 1.65 Å", "log10_prefactor": 13.6}]}, "the_precursor_alone": {"about": "One dose and purge of the precursor on the clean face at 400 °C, in rev-vdW-DF2's simulation.", "gases_given_off_less_taken_up_per_nm2": {"H2(g)": 9.9, "Co(EtCp)2(g)": -1.6}, "left_on_each_nm2": {"CCHCHCC*": 2.3, "CCHCC*": 1.6, "CCHCHCHC*": 0.94, "Co*": 0.28}, "one_of_its_routes": "Co(EtCp)2(g) → Co(s) + 2 CCHCHCHC* + CCHCC* + 11/2 H2(g)", "steps": [{"step": "Co(EtCp)2(g) → Co(EtCp)2*", "values": "as above"}, {"step": "Co(EtCp)2* → Co(cyclo[C(CHCH3)CHCHCHCH])(EtCp)* + H*", "values": "as above"}, {"step": "Co(cyclo[C(CHCH3)CHCHCHCH])(EtCp)* → Co(EtCp)* + cyclo[C(CHCH3)CHCHCHCH]*", "values": "as above"}, {"step": "Co(EtCp)* → Co(cyclo[C(CHCH3)CHCHCHCH])* + H*", "values": "as above"}, {"step": "Co(cyclo[C(CHCH3)CHCHCHCH])* → Co* + cyclo[C(CHCH3)CHCHCHCH]*", "values": "as above"}, {"step": "cyclo[C(CHCH3)CHCHCHCH]* → cyclo[C(CHCH2)CHCHCHCH]* + H*", "times": "2", "rev-vdW-DF2": [-0.58, 0.26, 10.9, 11.1, 11.3], "r²SCAN+rVV10": [-0.69, 0.18, 11.7, 11.8, 11.9], "optB88-vdW": [0.41, 9.3, 9.8, 10.2], "RPBE": [-0.26, 0.55, 7.8, 8.5, 9.1], "bonds_at_the_saddle": "C–H 1.43 Å", "log10_prefactor": 13.4}, {"step": "cyclo[C(CHCH2)CHCHCHCH]* → cyclo[C(CHCH)CHCHCHCH]* + H*", "times": "2", "rev-vdW-DF2": [-0.23, 0.35, 11.1, 11.5, 11.8], "r²SCAN+rVV10": [-0.23, 0.35, 11.0, 11.4, 11.7], "optB88-vdW": [-0.13, 0.47, 9.7, 10.4, 10.8], "RPBE": [9.9, 10.5, 10.9], "bonds_at_the_saddle": "C–H 1.68 Å", "log10_prefactor": 14.5}, {"step": "cyclo[C(CHCH)CHCHCHCH]* → cyclo[C(CCH)CHCHCHCH]* + H*", "times": "2", "rev-vdW-DF2": [-0.34, 0.7, 6.9, 8.0, 8.8], "r²SCAN+rVV10": [-0.56, 0.59, 8.1, 9.0, 9.6], "optB88-vdW": [-0.25, 0.78, 6.0, 7.2, 8.1], "RPBE": [-0.24, 0.8, 5.8, 7.1, 8.0], "bonds_at_the_saddle": "C–H 1.54 Å", "log10_prefactor": 14.1}, {"step": "cyclo[C(CCH)CHCHCHCH]* → cyclo[C(CCH)CCHCHCH]* + H*", "times": "2", "rev-vdW-DF2": [0.04, 0.67, 7.5, 8.6, 9.4], "r²SCAN+rVV10": [0.1, 0.78, 6.4, 7.7, 8.6], "optB88-vdW": [-0.01, 0.63, 8.0, 9.0, 9.7], "RPBE": [-0.07, 0.57, 8.6, 9.5, 10.1], "bonds_at_the_saddle": "C–H 1.68 Å", "log10_prefactor": 14.5}, {"step": "cyclo[C(CCH)CCHCHCH]* → cyclo[C(CC)CCHCHCH]* + H*", "times": "2", "rev-vdW-DF2": [0.17, 1.06, 3.4, 5.2, 6.5], "r²SCAN+rVV10": [0.13, 1.08, 3.2, 5.0, 6.3], "optB88-vdW": [0.18, 1.08, 3.2, 5.0, 6.3], "RPBE": [0.23, 1.13, 2.7, 4.6, 6.0], "bonds_at_the_saddle": "C–H 1.56 Å", "log10_prefactor": 14.5}, {"step": "cyclo[C(CC)CCHCHCH]* → CCHCHCHCCC*", "times": "2", "rev-vdW-DF2": [0.21, 0.87, 4.8, 6.4, 7.5], "r²SCAN+rVV10": [0.2, 0.93, 4.2, 5.9, 7.0], "optB88-vdW": [0.2, 0.84, 5.0, 6.6, 7.6], "RPBE": [0.2, 0.81, 5.4, 6.8, 7.9], "bonds_at_the_saddle": "C–C 2.18 Å", "log10_prefactor": 14.0}, {"step": "CCHCHCHCCC* → CCHCHCHC* + C2*", "times": "2", "rev-vdW-DF2": [-0.69, 0.33, 9.8, 10.3, 10.7], "r²SCAN+rVV10": [-0.68, 0.27, 10.3, 10.8, 11.1], "optB88-vdW": [-0.75, 0.34, 9.6, 10.2, 10.6], "RPBE": [-0.79, 0.36, 9.4, 10.0, 10.5], "bonds_at_the_saddle": "C–C 1.86 Å", "log10_prefactor": 13.2}, {"step": "C2* + H* → CHC*", "rev-vdW-DF2": [-0.28, 1.02, 2.3, 4.2, 5.5], "r²SCAN+rVV10": [-0.32, 1.02, 2.3, 4.2, 5.5], "optB88-vdW": [-0.27, 1.06, 1.8, 3.8, 5.2], "RPBE": [-0.35, 0.99, 2.5, 4.4, 5.7], "bonds_at_the_saddle": "C–H 1.62 Å", "log10_prefactor": 13.1}, {"step": "CHC* + C2* → CCHCC*", "rev-vdW-DF2": [-0.45, 0.74, 4.9, 6.3, 7.3], "r²SCAN+rVV10": [-0.42, 0.66, 5.7, 6.9, 7.8], "optB88-vdW": [-0.37, 0.85, 3.7, 5.3, 6.4], "RPBE": [-0.64, 0.68, 5.6, 6.8, 7.7], "bonds_at_the_saddle": "C–C 2.13 Å", "log10_prefactor": 12.8}, {"step": "2 H* → H2*, with no saddle by assumption", "times": "11/2", "values": "as above"}, {"step": "H2* → H2(g)", "times": "11/2", "values": "as above"}, {"step": "Co* → Co(s)", "values": "as above"}]}, "by_thermodynamics": {"about": "Each reactant's most favourable overall reaction by itself or with the film, whatever its rate, among the calculated solids and this network's gases, by rev-vdW-DF2's free energy at 300 °C.", "Co(EtCp)2": {"reaction": "Co(EtCp)2(g) → Co(s) + 19/2 C(s) + 9/2 CH4(g)", "electronic energy, and free energy at 200, 300 and 400 °C with each gas at 1 bar, in eV": {"rev-vdW-DF2": [-5.18, -7.31, -7.7, -8.08], "r²SCAN+rVV10": [-5.29, -7.42, -7.81, -8.19], "optB88-vdW": [-5.34, -7.47, -7.86, -8.23], "RPBE": [-4.39, -6.52, -6.92, -7.29]}, "agreement": "The functionals agree on the sign at 300 °C, where they differ by up to 0.94 eV, or 12% of its mean size."}, "Al(CH3CH(CH2)CH3)3": {"reaction": "Al(CH3CH(CH2)CH3)3(g) → 1/4 Al4C3(s) + 9/2 C(s) + 27/4 CH4(g)", "electronic energy, and free energy at 200, 300 and 400 °C with each gas at 1 bar, in eV": {"rev-vdW-DF2": [-2.94, -6.81, -7.52, -8.21], "r²SCAN+rVV10": [-3.08, -6.95, -7.65, -8.34], "optB88-vdW": [-2.96, -6.83, -7.54, -8.23], "RPBE": [-3.07, -6.94, -7.64, -8.34]}, "agreement": "The functionals agree on the sign at 300 °C, where they differ by up to 0.13 eV, or 2% of its mean size."}}, "decomposition_in_the_gas": {"method": "Single points in Gaussian bases in our DFT code, on PBE0-D3(BJ) structures, for the single steps that a search with the learned potential OrbMol-v2 found likeliest. Saddles have transition-state theory's rates, and bonds that break without one a ceiling, from rejoining at every collision. The rates are for 10 Pa of the vapour in 100 Pa of N2, and are forward ones alone, so less is lost where the products rejoin. Surfaces, chains and routes of several steps aren't counted, and can be far faster. Against 5 measured rates of silanes' and aluminium alkyls' eliminations at high pressure, the rates were off by a mean factor of 18.1 in ωB97M-V, 19.8 in PBE0-D3(BJ) and 86.0 in r²SCAN-D4. As free-energy barriers, in ωB97M-V, 8 differences between them of over 0.2 eV (0.68 on average) were 29% off, and 100% had the right sign. So ωB97M-V missed our pass mark (tenfold, with differences under 50% off and 85% right in sign). No transition metal's rate was checked, nor the slowing at low pressure. These rates aren't in the simulation.", "Co(EtCp)2": {"fastest_at_400_°C": "Co(EtCp)2 → Co(cyclo[C(CH2)CHCHCHCH])(EtCp) + CH3", "doubts": ["Some of these results are doubtful; see the notes after them."], "log10 of a ceiling on the calculated channels' forward rate per second at 200, 300 and 400 °C": {"ωB97M-V": [-14.2, -8.6, -4.6], "PBE0-D3(BJ)": [-12.2, -7.0, -3.3], "r²SCAN-D4": [-6.2, -2.0, 0.9], "ωB97M(2)": [-1.8, 1.6, 4.0]}, "notes_on_the_results": {"doubts": ["The energy of Co(EtCp)2 → Co(cyclo[C(CH2)CHCHCHCH])(EtCp) + CH3 by ωB97M(2) lies 40 kJ/mol outside the other functionals' 238 to 310 (all electronic). Either side may be wrong."]}}, "Al(CH3CH(CH2)CH3)3": {"fastest_at_400_°C": "Al(CH3CH(CH2)CH3)3 → AlH(CH3CH(CH2)CH3)2 + CH3C(CH2)CH3", "doubts": ["Some of these results are doubtful; see the notes after them."], "log10 of the calculated channels' forward rate per second at 200, 300 and 400 °C": {"ωB97M-V": [1.4, 3.6, 5.1], "PBE0-D3(BJ)": [2.2, 4.3, 5.7], "r²SCAN-D4": [3.6, 5.4, 6.4], "ωB97M(2)": [1.1, 3.3, 4.9], "CCSD(T)": [1.1, 3.3, 4.9]}, "notes_on_the_results": {"doubts": ["This molecule is one of the check's. At 140 °C and high pressure, ωB97M-V's rate for single molecules is 280 times too fast."]}}}}, "simulated_growth": {"about": "Simulated every 25 °C. Growth is the metal's atoms a nm² in the last cycle, and counts from 0.15. It's unlimited, as in chemical vapour deposition, if it's over 30 or if a dose of the precursor by itself still deposits over a quarter as much after 200 to 1,900 s of it, on the shared steps, which lack any traps or routes that this cycle's add. That deposit may then still be changing, by tenfold or more. What one reactant deposits otherwise is named at about that share, and etching is a net loss of the metal. Such rates assume an endless supply of gas. Self-limited growth needn't be saturated, since the cycle may clear the residues that stop a reactant by itself. A window is where growth is self-limited, the metal's share of the deposit is within 9 at.% of the film's, the precursor doesn't go on depositing with its residues, and no foreign solid is named. One is named only if it's favoured at the end of every dose (in unlimited growth, of the precursor's), among the elements and the incomplete set of compounds, nearly all binary, that were calculated. The face also has to hold over one atom a nm² of each of its foreign elements, even if only in whole ligands, so a solid may be favoured within a window too. Of several, the one that gains most for each of its atoms is named, though another may be more stable. All four functionals put every checked deposition from a halide, a carbonyl or RuO4 too far uphill, by about half of its enthalpy's mean size, so a lack of growth, or etching, may be false even where they agree.", "doubt": "The precursor's carbon has no sink in the model's main runs, so any that stays shuts the face, and limits the growth by assumption. A lack of deposition by the precursor alone, or a window's upper end, is therefore no sign that it's stable. In the other limit, if its carbon can also become graphite with no barrier, which may be too easy, the precursor alone first goes on depositing at 550 °C in rev-vdW-DF2. Only bare C atoms and chains become graphite, so any other fragments can jam the face, and delay that by over 100 K.", "rev-vdW-DF2": {"outcomes": {"50 to 650 °C": "no growth of CoAl, with solid C favoured"}, "°C": [100, 150, 200, 250, 300, 350, 400], "Co in a cycle": [0, 0, 0, 0, 0, 0, 0], "Al in a cycle": [0, 0, 0, 0, 0, 0, 0], "Co from the precursor alone, with no sink for its carbon": [0, 0, 0, 0, 0, 0, 0], "Co from the precursor alone, if its residues can form solids, and its carbon graphite, with no barrier": [0, 0, 0, 0, 0, 0, 0], "C left in broken ligands by its first dose": [18, 23, 23, 23, 23, 23, 22], "at_400_°C_where_the_cycles_give_no_growth": {"left_on_each_nm2": {"CCHCHCC*": 3.1, "CCHCC*": 1.3, "Co*": 0.27, "CCC*": 0.26}}}, "r²SCAN+rVV10": {"outcomes": {"50 to 650 °C": "no growth of CoAl, with solid C favoured"}, "°C": [100, 150, 200, 250, 300, 350, 400], "Co in a cycle": [0, 0, 0, 0, 0, 0, 0], "Al in a cycle": [0, 0, 0, 0, 0, 0, 0], "Co from the precursor alone, with no sink for its carbon": [0, 0, 0, 0, 0, 0, 0], "Co from the precursor alone, if its residues can form solids, and its carbon graphite, with no barrier": [0, 0.011, 0, 0, 0, 0, 0], "C left in broken ligands by its first dose": [17, 19, 22, 23, 23, 23, 22], "at_400_°C_where_the_cycles_give_no_growth": {"left_on_each_nm2": {"Al(CH3CH(CH2)CH3)*": 3.2, "CCHCHCC*": 3.2, "CCHCC*": 1.3, "CCC*": 0.18}}}, "optB88-vdW": {"outcomes": {"50 to 650 °C": "no growth of CoAl, with solid C favoured"}, "°C": [100, 150, 200, 250, 300, 350, 400], "Co in a cycle": [0, 0, 0, 0, 0, 0, 0], "Al in a cycle": [0, 0, 0, 0, 0, 0, 0], "Co from the precursor alone, with no sink for its carbon": [0, 0, 0, 0, 0, 0, 0], "Co from the precursor alone, if its residues can form solids, and its carbon graphite, with no barrier": [0, 0, 0, 0, 0, 0, 0], "still_changing_in_the_last_cycle": "500 °C", "C left in broken ligands by its first dose": [18, 23, 23, 23, 23, 23, 22], "at_400_°C_where_the_cycles_give_no_growth": {"left_on_each_nm2": {"CCHCHCC*": 3.1, "Al(CH3CH(CH2)CH3)2*": 1.2, "CCHCC*": 1.2, "CCC*": 0.34}}}, "RPBE": {"outcomes": {"50 to 375 °C": "no growth of CoAl", "400 to 650 °C": "no growth of CoAl, with solid C favoured"}, "°C": [100, 150, 200, 250, 300, 350, 400], "Co in a cycle": [0, 0, 0, 0, 0, 0, 0], "Al in a cycle": [0, 0, 0, 0, 0, 0, 0], "Co from the precursor alone, with no sink for its carbon": [0, 0, 0, 0, 0, 0, 0], "Co from the precursor alone, if its residues can form solids, and its carbon graphite, with no barrier": [0, 0, 0, 0, 0, 0, 0], "C left in broken ligands by its first dose": [0, 0, 0, 0, 0, 0, 0], "at_400_°C_where_the_cycles_give_no_growth": {"left_on_each_nm2": {"C*": 1.0, "Al*": 0.1}, "most_limiting_step": "The face is still slowly filling with C, of which the doses remove less than they bring."}}, "rev-vdW-DF2, if every adsorbate crowds every other": {"50 to 650 °C": "no growth of CoAl, with solid C favoured"}}, "one_simulated_cycle": {"about": "Cycle 100 of rev-vdW-DF2's simulation at 400 °C, on each nm². Only the largest amounts are given.", "doses": [{"dose": "Co(EtCp)2", "gases_given_off_less_taken_up": {}, "left_after_its_purge": {"CCHCHCC*": 3.1, "CCHCC*": 1.3, "Co*": 0.27, "CCC*": 0.26, "Al(CH3CH(CH2)CH3)2*": 0.25}, "change_in_solids": {}}, {"dose": "Al(CH3CH(CH2)CH3)3", "gases_given_off_less_taken_up": {}, "left_after_its_purge": {"CCHCHCC*": 3.1, "CCHCC*": 1.3, "Co*": 0.27, "CCC*": 0.26, "Al(CH3CH(CH2)CH3)2*": 0.25}, "change_in_solids": {}}], "atoms_still_piling_up_in_each_cycle": {"H": 0.021, "C": 0.0096}}, "simulated_window_up_to_400_°C": {"rev-vdW-DF2": "none", "r²SCAN+rVV10": "none", "optB88-vdW": "none", "RPBE": "none", "agreement": "No functional has one.", "rev-vdW-DF2, if every adsorbate crowds every other": "none"}}